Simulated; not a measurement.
{"fragment": "OH", "formula": "HO", "covered_by": "O*, 8 in the cell, or 7.5 a nm²", "face": "Rh(211)", "about": "Part of a network of reactions for the thermal atomic layer deposition of Rh on itself. The slab was cut from the crystal at rev-vdW-DF2's lattice (a = 3.811 Å), and is 8.4 Å thick, with its lowest 50% of atoms held. It has (111) terraces three atoms wide, between (100) steps. In rev-vdW-DF2's tests of this slab with Cl, CO and an adatom, a finer k-mesh than the energies' moved an energy of adsorption by up to 0.02 eV (1.3%), a wider cell (where the site was the same) by 0.006 eV (0.4%), and more held layers by 0.03 eV (1.7%), where the percentages are of those energies' mean size. The clean slab has no moment in rev-vdW-DF2, but r²SCAN+rVV10 has a magnetic state that is 2 meV an atom lower, which isn't used.", "method": "Plane-wave PAW DFT in our DFT code. rev-vdW-DF2 made the structures and vibrations, from starts that learned potentials proposed, and r²SCAN+rVV10, optB88-vdW and RPBE are single points on those structures. optB88-vdW is close kin to rev-vdW-DF2, so their agreement shows little. RPBE has no dispersion, so it binds large fragments too weakly, to the slab and to each other. A star marks what is adsorbed. Energies are electronic, with no zero-point energy unless they say so. PET-MAD ran with D3 dispersion. The slab is Rh72, with its lowest 36 atoms held, in a cell of 1.07 nm² by 25 Å, with a dipole correction. Its k-mesh is 2×2 shifted for structures and 3×3 for energies, which are extrapolated from a Gaussian smearing of 0.2 eV. Each energy had a search for lower electronic states. rev-vdW-DF2's also tested for a magnet, and the other methods have spin only where it found one. In a bond or a structure the slab's atoms are marked (s) and the layer's (l), and z is from the slab's highest atom under the layer alone. Atoms count as bonded within 1.22 times the sum of their covalent radii plus 0.1 Å, and hollows of different stacking aren't told apart. Wavenumbers are with the slab held still, so by the reduced mass the stretch of a bond to one of its atoms is too low, by up to about half where that atom is much the lighter. The layer is held still too, so the stretch of a heavy atom's bond to one of its light atoms can be several times too low. The layer's copies are spectators, and whatever the equation names is added to them. Every structure has that same count, which stay whole on the slab but are arranged anew, and its energy is taken against the layer alone, as its own search arranged it, which needn't be the lowest way. What is added can squeeze the spectators into the rest of a small cell, which can cost more than on a wide face at this coverage. Only a metal atom that is added, bare or in a complex, may bond to spectators, and not if one of its ligands is their like. Any other bond to one counts as another species, and so as another step. Whether such a layer would form, or last at a process's temperature, isn't tested here.", "the_layer_alone_in_rev-vdW-DF2": {"copies_by_their_bonds": {"O to 3 Rh": 8}}, "known_errors": ["Against 9 binding energies of H, O and small molecules on Ru, Rh and Ir, derived from measurements, the mean absolute error was 0.33 eV (29% of the mean size) in rev-vdW-DF2, 0.49 (43%) in r²SCAN+rVV10, 0.33 (29%) in optB88-vdW and 0.29 (25%) in RPBE. In rev-vdW-DF2, all of them were too strong. RPBE's error is mostly that of NH₃ and two alkanes, which it binds too weakly or not at all. In rev-vdW-DF2, 7 differences between them of over 0.2 eV (0.61 on average) were 25% off, and 100% had the right sign. So rev-vdW-DF2 missed our pass mark (0.2 eV and 25%, with differences under 50% off and 85% right in sign). Trends between faces are barely tested. No measured case had a halogen, a precursor or a large ligand, or was on Mo or a compound.", "That check is of clean faces. Among spectators only two values were checked, water's binding among O on Ru and CO's barrier to burning among O on Rh (with 0.44 of a layer, against the measured 0.5), and the mean absolute error was 0.18 eV (20% of the mean size) in rev-vdW-DF2, 0.33 (37%) in r²SCAN+rVV10, 0.18 (21%) in optB88-vdW and 0.27 (30%) in RPBE. These are too few for a pass.", "A lower arrangement may exist. A fragment that is no step's reactant has seldom had such a start.", "Of 161 random states and tops on covered faces, a search twice as long from another seed found one lower by over 0.1 eV for 29 (18%), by 1.12 eV at most, and only a higher one for 25. It found one for 1 of the 2 that had none.", "In 14 random cases with no spin in the narrower cells, VASP's r²SCAN+rVV10 gave the saddles' heights over their two ends within 0.008 eV of this program's on average (1.0% of their mean size), and 0.04 eV at worst."], "search": "The learned potential PET-MAD relaxed 68 starts, and then 32 changes to the lowest. Another learned potential relaxed the lowest again. DFT relaxed 3 of the proposed structures.", "reaction": "H2O(g) → OH* + 0.5 H2(g)", "its_energy_eV": {"covered": {"rev-vdW-DF2": -0.09, "r²SCAN+rVV10": -0.2, "optB88-vdW": -0.09, "RPBE": 0.36, "range": "0.56 eV, 303% of their mean size (0.11 eV without RPBE)", "signs": "differ, but only by RPBE's"}, "clean": {"rev-vdW-DF2": -0.58, "r²SCAN+rVV10": -0.7, "optB88-vdW": -0.62, "RPBE": -0.2}}, "rise_from_the_clean_face_eV": {"rev-vdW-DF2": 0.49, "r²SCAN+rVV10": 0.5, "optB88-vdW": 0.53, "RPBE": 0.56, "range": "0.07 eV, 13% of their mean size (0.04 eV without RPBE)", "signs": "agree"}, "in_rev-vdW-DF2": {"bonded": "O to 2 Rh", "bonded_on_the_clean_face": "O to 2 Rh", "bonds_to_the_slab_Å": {"O1–Rh(s)": [2.04, 2.1]}, "own_bonds_Å": {"O1–H2": 0.98}, "bader_charge_e": -0.36, "bader_charges_e": {"O1": -0.92, "H2": 0.57}, "work_function_eV": {"the_layer_alone": 5.71, "with_it": 5.83}, "wavenumbers_cm-1": "136 296 436 748 770 3545", "to_the_nearest_spectators_Å": ["H2–O(l) 2.43", "O1–O(l) 2.94", "O1–O(l) 3.09"], "structure_Å": "O1 0.00 0.00 1.35; H2 0.62 0.76 1.34; Rh(s) -1.38 0.24 -0.14; Rh(s) 0.67 -1.47 0.00; O(l) 0.74 2.82 0.07; O(l) 2.53 -0.88 0.14; O(l) -0.56 -2.94 0.54"}, "run_times": ["a search for a fragment's layers with the learned potential PET-MAD (97 atoms): 5,657 s on 16 vCPUs (AMD EPYC).", "anneals by molecular dynamics, and relaxations with a learned potential, and not DFT (80 atoms): 47 s on one shared H100.", "relaxations with a learned potential, and not DFT, 2 runs (80 to 82 atoms): 1 s each on one shared H100.", "rev-vdW-DF2 relaxation of a slab in our DFT code, 8 runs (80 to 82 atoms): 62 to 172 s each on 16 vCPUs (AMD EPYC, Intel Xeon).", "rev-vdW-DF2 single point on a slab in our DFT code, with a search for lower electronic states, 3 runs (80 to 82 atoms): 40 to 875 s each on 16 vCPUs (AMD EPYC, Intel Xeon).", "a search for a fragment's poses with the learned potential PET-MAD (74 atoms): 96 s on 16 vCPUs (AMD EPYC).", "a search for a fragment's poses among spectators with the learned potential PET-MAD (82 atoms): 330 s on 16 vCPUs (AMD EPYC).", "r²SCAN+rVV10 single point on a slab in our DFT code, with a search for lower electronic states, 2 runs (80 to 82 atoms): 245 to 373 s each on 16 vCPUs (AMD EPYC, Intel Xeon).", "optB88-vdW single point on a slab in our DFT code, with a search for lower electronic states, 2 runs (80 to 82 atoms): 72 to 104 s each on 16 vCPUs (AMD EPYC, Intel Xeon).", "RPBE single point on a slab in our DFT code, with a search for lower electronic states, 2 runs (80 to 82 atoms): 46 to 59 s each on 16 vCPUs (AMD EPYC).", "rev-vdW-DF2 force constants of an adsorbate by finite differences in our DFT code (82 atoms): 629 s on 16 vCPUs (Intel Xeon)."]}